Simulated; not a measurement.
{"formula": "CaNiGeSi2", "space_group": "I4mm", "property": "electric field gradients and quadrupole couplings", "method": {"name": "r²SCAN", "program": "our DFT code", "known_error": "In our tests on 74 crystals, 83 quadrupole couplings of various elements lay typically 10% from the measured ones, and within 25% four times in five, though small ones can be far off."}, "notes": ["The gradients are for atoms at rest. Vzz is the tensor's principal value of largest size. A coupling is the size of eQVzz/h, for the isotope's tabulated quadrupole moment Q (Stone, IAEA, INDC(NDS)-0833, 2021).", "The gradient at Ni is less sure than the known error says. In our repeats of gradients over 0.3 × 10²¹ V/m² that passed our other checks, our DFT code's and VASP's sizes differed by over a quarter at 17 of 48 sites of Ni and 12 of 44 of Ir, against 4% of all others."], "caution": "Some of these results are doubtful; see the notes after them.", "values": {"sites": {"Ca": {"Vzz_1e21_V_per_m2": 0.88, "asymmetry": 0.0, "Vzz_axis": "along c", "isotope": "43Ca", "quadrupole_coupling_size_MHz": 0.872, "highest_NQR_line_MHz": 0.187}, "Ni": {"Vzz_1e21_V_per_m2": -1.59, "asymmetry": 0.0, "isotope": "61Ni", "quadrupole_coupling_size_MHz": 6.24, "highest_NQR_line_MHz": 3.12}, "Ge": {"Vzz_1e21_V_per_m2": -7.55, "asymmetry": 0.0, "isotope": "73Ge", "quadrupole_coupling_size_MHz": 35.8, "highest_NQR_line_MHz": 5.96}, "Si": {"Vzz_1e21_V_per_m2": 5.4, "asymmetry": 0.15}}}, "structure": {"cell": {"a": 4.105, "c": 9.839}, "sites": [["Ca", "2a", 0, 0, 0], ["Ni", "2a", 0, 0, 0.3481], ["Ge", "2a", 0, 0, 0.586], ["Si", "4b", 0, 0.5, 0.2484]], "relaxed_in": "r²SCAN", "starting_structure": "a calculated one from the Open Quantum Materials Database"}, "ground_state": {"method": "r²SCAN", "program": "our DFT code", "energy_above_hull_meV_per_atom": 66, "magnetic_order": "none"}, "notes_on_the_results": {"notes": ["At Ni, Ge and Si, a coarser mesh of k-points may change the gradient by up to a quarter, or by 0.04 × 10²¹ V/m² where it is small."]}, "run_times": {"this_property": ["Our DFT code, r²SCAN single point with electric field gradients, 2 runs (5 atoms): 21 s (2,304 k-points) and 39 s (4,800 k-points) on 4 vCPUs (AMD EPYC)."]}}